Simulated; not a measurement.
{"formula": "KNb3O6(TeO3)2", "space_group": "Pbcm", "property": "spin–orbit splittings at the band edges", "method": {"name": "r²SCAN with spin–orbit coupling", "program": "dft", "known_error": "In our tests on 11 semiconductors with no atom heavier than tellurium, r²SCAN's split-off energies were typically 5% under the measured ones (in Carrier and Wei, arXiv:cond-mat/0403409), while its gaps are usually too narrow, and its spin splittings have had only one test against measurement (Sakano et al., arXiv:1205.3005)."}, "notes": ["The bands, and so the gap, were made self-consistent with spin–orbit coupling, with no atom moved.", "The crystal has an inversion, which with time reversal keeps every level twofold, so no band's spins are split.", "Coordinates of k are in the reciprocal axes of the conventional cell.", "The remaining notes are on the crystal's structure and ground state.", "The gap in r²SCAN is typically 20 to 30% too narrow, by our tests."], "structure": {"cell": {"a": 4.019, "b": 14.945, "c": 17.484}, "sites": [["K", "4d", 0.233, 0.0719, 0.25], ["Nb", "4d", 0.2351, 0.7937, 0.25], ["Nb", "8e", 0.2328, 0.6501, 0.0697], ["Te", "8e", 0.3846, 0.0865, 0.5974], ["O", "4c", 0.7063, 0.25, 0], ["O", "4d", 0.2145, 0.3006, 0.25], ["O", "8e", 0.2142, 0.1458, 0.0679], ["O", "8e", 0.2839, 0.5664, 0.5232], ["O", "8e", 0.2902, 0.7075, 0.1682], ["O", "8e", 0.2898, 0.6035, 0.6736], ["O", "8e", 0.2999, 0.531, 0.1298]], "relaxed_in": "r²SCAN", "starting_structure": "a calculated one from the Materials Project"}, "values": {"r²SCAN_gap_without_the_coupling_eV": 2.97, "r²SCAN_gap_with_the_coupling_eV": 2.96, "valence_top_at": "zone-boundary point k = (0.5, 0, 0)", "conduction_bottom_at": "near k = (0, 0.17, 0)", "valence_spin_splitting_meV": 0, "valence_spin_splitting_coefficient_α_eV_Å": 0, "conduction_spin_splitting_meV": 0, "conduction_spin_splitting_coefficient_α_eV_Å": 0}, "ground_state": {"method": "r²SCAN", "program": "dft", "energy_above_hull_meV_per_atom": 0, "magnetic_order": "none"}, "notes_on_the_results": {"notes": ["Without the coupling, neither edge is a threefold level that lies clear of the other bands, so no split-off energy is given."]}, "run_times": {"this_property": ["r²SCAN+SOC single point with band energies (72 atoms, 10 k-points, with a search for the band edges over many further k-points): 4.0 min on 16 vCPUs (Intel Xeon)."]}}